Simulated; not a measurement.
{"formula": "Hf2Zr3Cu3", "space_group": "Immm", "property": "plasma frequency and Fermi velocity", "method": {"name": "r²SCAN", "program": "The DFT code and BoltzTraP2 26.3.1", "known_error": "In our tests on 28 metals, its plasma frequencies missed the measured ones by 13% in the median and were mostly too high, most of all in the magnets Fe and FeSn, at 1.7 and 2.6 times the measured."}, "notes": ["BoltzTraP2 interpolated the bands from 1610 irreducible k-points. The sums over the Fermi surface are at 300 K, without spin–orbit coupling. The plasma frequency is Drude's, unscreened. All electrons are taken to have one mean free path λ, which isn't calculated. Correlations that make electrons heavier are left out.", "These are the figures of the magnetic order that is given, and can change much with that order."], "caution": "The crystal's structure or ground state is in some doubt; see the notes after the results.", "values": {"plasma_frequency_eV": 3.01, "rms_fermi_velocity_1e5_m_per_s": 2.93, "resistivity_times_mean_free_path_1e-16_ohm_m2": 17.4, "lowest_plasma_frequency_eV": 2.41, "highest_plasma_frequency_eV": 3.4, "resistivity_times_mean_free_path_along_best_axis_1e-16_ohm_m2": 14.4, "resistivity_times_mean_free_path_along_worst_axis_1e-16_ohm_m2": 26.2, "spin_polarisation_of_current_percent": -17}, "structure": {"cell": {"a": 3.222, "b": 4.807, "c": 19.235}, "sites": [["Hf", "4i", 0, 0, 0.2297], ["Zr", "2a", 0, 0, 0], ["Zr", "4j", 0.5, 0, 0.3787], ["Cu", "2c", 0.5, 0.5, 0], ["Cu", "4j", 0.5, 0, 0.1153]], "relaxed_in": "r²SCAN", "starting_structure": "a calculated one from the Alexandria database"}, "ground_state": {"method": "r²SCAN", "program": "dft", "energy_above_hull_meV_per_atom": 88, "magnetic_order": "ferromagnetic", "kind_of_order_is_decided_in_this_method": false}, "notes_on_the_results": {"notes": ["The plasma frequency is 3.40 eV along a, 3.14 along b and 2.41 along c, with a root mean square of 3.01.", "The resistivity times λ is 14.4 × 10⁻¹⁶ Ω m² along a, 15.4 along b and 26.2 along c, with a harmonic mean of 17.4.", "The mean plasma frequency is 1.94 eV for the majority spin and 2.31 eV for the minority spin, which add in squares. In these sums the two spins have 0.30 and 0.45 states per eV and atom, with root-mean-square velocities of 2.97 and 2.90 × 10⁵ m/s. With one relaxation time, the current's spin polarisation is 17%, in favour of the minority spin.", "The remaining notes are on the crystal's structure and ground state.", "The magnetic order is undecided, since the lowest states are too close to rank with confidence. DFT often gives a metal weak moments that the real one lacks, so this one's may not be real."]}, "run_times": {"this_property": ["r²SCAN single point with band energies, 9 runs (8 atoms, 640 k-points, spin-polarised): from 29 s (bands at 536 k-points) to 77 s (bands at 627 k-points) on 16 vCPUs, summing to 6.5 min.", "BoltzTraP2, band interpolation and Boltzmann transport, 4 runs (8 atoms, 13 bands): from 5 s (98 irreducible k-points) to 17 s (1,610 irreducible k-points) on 4 vCPUs (AMD EPYC), summing to 33 s.", "Together these used 1.8 vCPU-hours."]}}